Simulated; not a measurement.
{"formula": "Ca4In2N", "space_group": "I4_1/amd", "property": "vacancy", "of": {"defect": "In vacancy", "charge": 0}, "method": {"name": "r²SCAN supercell, relaxed in a fixed cell", "program": "dft", "known_error": "In 25 pure metals the vacancy's energy was 0.3 eV from the measured one on average and up to 1.1 eV off; no alloy or metallic compound was checked, and of magnetic compounds only two oxides, whose O vacancies were 0.3 and 0.9 eV too high."}, "notes": ["It is in a supercell of 56 atoms that repeats every 9.8 Å.", "Its cell was run without spin, so no moment was looked for.", "In the compound the chemical potential of In is at most its element's, and wherever it is lower, the vacancy costs less by as much."], "structure": {"origin_choice": 2, "cell": {"a": 4.9, "c": 28.987}, "sites": [["Ca", "8e", 0, 0.25, 0.1242], ["Ca", "8e", 0, 0.25, 0.7939], ["In", "8e", 0, 0.25, 0.2847], ["N", "4a", 0, 0.75, 0.125]], "relaxed_in": "r²SCAN", "starting_structure": "a calculated one from the Materials Project"}, "values": {"formation_energy_with_its_atom_put_in_its_element_eV": 2.21, "the_same_with_no_atom_moved_eV": 2.4, "element_as": "tetragonal In (space group I4/mmm)", "change_of_net_moment_muB": null}, "ground_state": {"method": "r²SCAN", "program": "dft", "energy_above_hull_meV_per_atom": 0, "magnetic_order": "none"}, "notes_on_the_results": {"notes": ["Relaxing moves the nearest atoms: 2 In by 0.08 Å outwards; 10 Ca by between 0.11 Å inwards and 0.14 Å outwards.", "A learned potential (PET-OMat) gave DFT its first guess, and found no other low minimum by pushing the atoms around this vacancy."]}, "run_times": {"this_property": ["The learned potential PET-OMat, relaxations of a supercell with a vacancy (55 atoms, 1 defect position): 25 s on 16 vCPUs (AMD EPYC).", "r²SCAN relaxation in a fixed cell, 2 runs (12 k-points): 48 s (55 atoms, 5 steps) and 50 s (56 atoms, 4 steps) on 16 vCPUs (AMD EPYC).", "r²SCAN single point, 3 runs: from 29 s (55 atoms, 12 k-points) to 4.2 min (55 atoms, 120 k-points) on 16 vCPUs (AMD EPYC), summing to 5.8 min.", "r²SCAN single point (14 atoms, 48 k-points): 12 s on 4 vCPUs (AMD EPYC).", "Together these used 2.1 vCPU-hours.", "Its runs, timed or not, include those on the perfect crystal, but not any shared ones behind its element's energy."]}}